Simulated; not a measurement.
{"formula": "BaIr2Sn2", "space_group": "I4/mmm", "property": "relaxed structure and formation energy", "method": {"name": "r²SCAN", "program": "dft", "known_error": "On alloys and other crystals with few anions or none in our tests, it missed measured formation enthalpies by 0.05 eV per atom and volumes by 1.5% on average. Its competing phases and elements may have used any of our builds. Put on one zero, their energies agreed within 0.13 meV per atom in nine of ten, but about one magnetic run in fifty ended in another state."}, "notes": ["A learned potential took the relaxation's first steps, and DFT finished it. No distortion of lower symmetry was looked for, except any that an order of spins or orbitals brings, so the crystal may be unstable against one.", "The values with spin–orbit coupling rest on a further run, with no atom moved. All the others leave it out.", "The hull is built from a list of measured and predicted phases of these elements, in the same method. Most of those were relaxed by a learned potential and then loosely by DFT, which in a few left the potential's cell as it was.", "In our tests the cohesive energies of 22 transition metals missed by 0.4 eV per atom on average, and a compound carries its elements' errors in proportion.", "The states at the Fermi level are averaged over about 0.1 eV.", "The formation energy is relative to bcc Ba, fcc Ir and grey Sn.", "r²SCAN puts grey tin, the reference for Sn, about 0.1 eV per atom too far below white tin, the metal (against the real difference in Mehl et al., arXiv:2010.07168). So a metal's formation energy can be about 0.1 eV too high for each Sn atom, as our fit to measured intermetallics also finds, with a wide scatter. That changes its energy above the hull only where elemental Sn is a competing phase."], "structure": {"cell": {"a": 4.614, "c": 10.944}, "sites": [["Ba", "2a", 0, 0, 0], ["Ir", "4e", 0, 0, 0.3857], ["Sn", "4d", 0, 0.5, 0.25]], "relaxed_in": "r²SCAN", "before_relaxation": {"source": "a calculated one from the Open Quantum Materials Database", "space_group": "I4/mmm", "cell": {"a": 4.673, "c": 10.913}, "sites": [["Ba", "2a", 0, 0, 0], ["Ir", "4e", 0, 0, 0.3834], ["Sn", "4d", 0, 0.5, 0.25]]}}, "values": {"formation_energy_eV_per_atom": -0.422, "energy_above_hull_meV_per_atom": 75, "cohesive_energy_eV_per_atom": 4.98, "band_gap_eV": 0.0, "states_at_fermi_level_per_eV_per_atom": 0.86, "unenhanced_sommerfeld_coefficient_mJ_per_K2_per_mol_of_atoms": 2.03, "density_g_per_cm3": 10.82, "volume_Å3_per_atom": 23.3, "magnetic_order": "none", "formation_energy_with_spin_orbit_eV_per_atom": -0.419, "band_gap_with_spin_orbit_eV": 0.0, "states_at_fermi_level_with_spin_orbit_per_eV_per_atom": 0.77, "dimensions_of_bonding": 3, "is_polar": false, "nearest_neighbours_Å": {"Ir–Ir": 2.5, "Ir–Sn": 2.74, "Ba–Ir": 3.49}, "neighbours": {"Ba": "8 Ir at 3.49 Å and 8 Sn at 3.58 Å", "Ir": "1 Ir at 2.50 Å, 4 Sn at 2.74 Å and 4 Ba at 3.49 Å", "Sn": "4 Ir at 2.74 Å, 4 Sn at 3.26 Å and 4 Ba at 3.58 Å [distorted cuboctahedron]"}, "lowest_mixture_of_other_formulas": [{"formula": "Ba2Ir4Sn5", "space_group": "Cmcm", "share_of_atoms": 0.88, "formation_energy_eV_per_atom": -0.516, "structure_is_by_analogy": true}, {"formula": "BaIr2", "space_group": "P4_332", "share_of_atoms": 0.12, "formation_energy_eV_per_atom": -0.362, "structure_is_by_analogy": true}], "energy_above_that_mixture_meV_per_atom": 75}, "notes_on_the_results": {"notes": ["Another structure of this formula, one from OQMD in space group P4/nmm, lies 61 meV per atom below the crystal. That structure has a formation energy of −0.483 eV per atom and 23.3 Å³ per atom, and is listed with 10 atoms in its primitive cell. On its own mesh of k-points, that structure's gap is zero in r²SCAN.", "No lower state came from starting with parallel or opposed spins."]}, "run_times": {"relaxation_and_ground_state": ["The learned potential PET-MAD, first guess at the structure, which DFT may not use (5 atoms): 17 s on 4 vCPUs (AMD EPYC).", "r²SCAN single point, 11 runs: from 10 s (5 atoms, 256 k-points, light settings) to 28 s (10 atoms, 128 k-points, spin-polarised, light settings) on 4 vCPUs (Intel Xeon), summing to 3.5 min.", "r²SCAN relaxation (5 atoms, 400 k-points, 5 steps): 21 s on 4 vCPUs (Intel Xeon).", "r²SCAN single point with band energies (5 atoms, 400 k-points, bands at 172 k-points): 23 s on 4 vCPUs (Intel Xeon).", "r²SCAN single point with density of states (5 atoms, 147 k-points, 1,176-point k-mesh for the density of states): 18 s on 4 vCPUs (Intel Xeon).", "r²SCAN+SOC single point with density of states (5 atoms, 147 k-points, 1,176-point k-mesh for the density of states): 17 s on 16 vCPUs (Intel Xeon).", "Together these used 24 vCPU-minutes."]}}